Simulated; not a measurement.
{"formula": "La4IrSi", "space_group": "P2_1/m", "property": "plasma frequency and Fermi velocity", "method": {"name": "r²SCAN", "program": "The DFT code and BoltzTraP2 26.3.1", "known_error": "In our tests on 28 metals, its plasma frequencies missed the measured ones by 13% in the median and were mostly too high, most of all in the magnets Fe and FeSn, at 1.7 and 2.6 times the measured."}, "notes": ["BoltzTraP2 interpolated the bands from 3212 irreducible k-points. The sums over the Fermi surface are at 300 K, without spin–orbit coupling. The plasma frequency is Drude's, unscreened. All electrons are taken to have one mean free path λ, which isn't calculated. Correlations that make electrons heavier are left out.", "These are the figures of the magnetic order that is given, and can change much with that order."], "caution": "The crystal's structure or ground state is in some doubt; see the notes after the results.", "structure": {"cell": {"a": 6.473, "b": 6.997, "c": 8.068, "beta": 91.33}, "sites": [["La", "2e", 0.0979, 0.25, 0.1003], ["La", "2e", 0.8639, 0.25, 0.5969], ["La", "4f", 0.4135, 0.5004, 0.7719], ["Ir", "2e", 0.7103, 0.25, 0.931], ["Si", "2e", 0.3112, 0.25, 0.4547]], "relaxed_in": "r²SCAN", "starting_structure": "a calculated one from the Alexandria database"}, "values": {"plasma_frequency_eV": 2.05, "rms_fermi_velocity_1e5_m_per_s": 2.29, "resistivity_times_mean_free_path_1e-16_ohm_m2": 29.0, "lowest_plasma_frequency_eV": 1.86, "highest_plasma_frequency_eV": 2.14, "resistivity_times_mean_free_path_along_best_axis_1e-16_ohm_m2": 27.1, "resistivity_times_mean_free_path_along_worst_axis_1e-16_ohm_m2": 33.6, "spin_polarisation_of_current_percent": 3}, "ground_state": {"method": "r²SCAN", "program": "dft", "energy_above_hull_meV_per_atom": 80, "magnetic_order": "ferromagnetic", "kind_of_order_is_decided_in_this_method": false}, "notes_on_the_results": {"notes": ["The plasma frequency is 1.86 eV at 6° from [10−1] and 2.14 across that direction, with a root mean square of 2.05.", "The resistivity times λ is 27.1 × 10⁻¹⁶ Ω m² along b, 27.2 at 17° from [101] and 33.6 at 4° from [10−1], with a harmonic mean of 29.0.", "The mean plasma frequency is 1.47 eV for the majority spin and 1.42 eV for the minority spin, which add in squares. In these sums the two spins have 0.51 and 0.42 states per eV and atom, with root-mean-square velocities of 2.22 and 2.36 × 10⁵ m/s. With one relaxation time, the current's spin polarisation is 3%, in favour of the majority spin.", "The remaining notes are on the crystal's structure and ground state.", "The magnetic order is undecided, since a rougher run with opposed spins, which are slight within the atomic spheres, ended near or below parallel spins and wasn't followed up. DFT often gives a metal weak moments that the real one lacks, so this one's may not be real."]}, "run_times": {"this_property": ["r²SCAN single point with band energies, 14 runs (12 atoms, 252 k-points, spin-polarised): from 55 s (bands at 63 k-points) to 2.8 min (bands at 642 k-points) on 16 vCPUs (AMD EPYC), summing to 27 min.", "BoltzTraP2, band interpolation and Boltzmann transport, 4 runs (12 atoms): from 4 s (16 bands, 63 irreducible k-points) to 8 s (18 bands, 1,134 irreducible k-points) on 4 vCPUs (Intel Xeon), summing to 21 s.", "BoltzTraP2, band interpolation and Boltzmann transport (12 atoms, 18 bands, 3,212 irreducible k-points): 29 s on 32 vCPUs (Intel Xeon).", "Together these used 7.4 vCPU-hours."]}}